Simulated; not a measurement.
{"formula": "Y3CuGeS7", "space_group": "P6_3", "property": "point defect", "of": {"defect": "Zr on Y's site"}, "method": {"name": "HSE06 supercell at one k-point, with the atoms held where r²SCAN left them after a search in PBEsol, and corrected for its size", "program": "VASP 6.6.1, with our DFT code for the band gap and the permittivities, and pydefect 0.10.1 for the correction"}, "notes": ["Charges from +1 to −3 were calculated, in a supercell of 48 atoms whose images lie 9.8 Å apart. There, at one mean-value k-point, away from Γ, VASP relaxed 21 defect structures with PBEsol, and then, with r²SCAN, the best at each charge that the defect held. A relaxation stops, often at its first step in the second functional, once it is predicted to gain under 4 meV more in the first or 8 meV in the second, and that gain is counted. One that runs out of steps may have up to 50 meV left. The size correction (after Kumagai and Oba) uses a static permittivity of 14.6 to 16.4 by axis.", "Where Zr has a partly filled d or f shell, its levels are less sure, since its structures and spins come from semilocal functionals, and a hybrid too can misplace such a shell.", "Only the nearest neighbours are listed, so longer bonds may be left out.", "The remaining notes are on the crystal's structure and ground state.", "r²SCAN puts Cu's and Ag's filled d levels too high, so such a compound's gap is typically 0.6 to 1.1 eV too narrow, and can close."], "caution": "Some of these results are doubtful; see the notes after them.", "structure": {"cell": {"a": 9.844, "c": 5.855}, "sites": [["Y", "6c", 0.1359, 0.3582, 0], ["Cu", "2a", 0, 0, 0.0673], ["Ge", "2b", "1/3", "2/3", 0.4185], ["S", "2b", "1/3", "2/3", 0.7929], ["S", "6c", 0.0987, 0.577, 0.2593], ["S", "6c", 0.1013, 0.2581, 0.5462]], "relaxed_in": "r²SCAN", "starting_structure": "a calculated one from the Materials Project"}, "values": {"host_band_gap_eV": 2.86, "stable_charges": [1, 0, -3], "transition_levels": [{"charges": "+1/0", "above_valence_band_eV": 2.0, "below_conduction_band_eV": 0.86}, {"charges": "0/-3", "above_valence_band_eV": 2.47, "below_conduction_band_eV": 0.39}]}, "ground_state": {"method": "r²SCAN", "program": "our DFT code", "energy_above_hull_meV_per_atom": 0, "magnetic_order": "none"}, "notes_on_the_results": {"notes": ["VASP then ran HSE06 on six of the defect's structures and on the perfect cell, with the atoms held. Those are the states that were stable in r²SCAN or might become so, with any other spin that lay lowest in PBEsol but that neither of the two could hold, and the hybrid hasn't tested any other charge. The valence-band top is the perfect cell's highest level, moved by r²SCAN's step from its k-point to the true top, and the gap of 2.9 eV is HSE06's by our DFT code.", "As the Fermi level rises through the gap, the defect's charge goes from +1 to 0, then −3. (+1/0) lies 2.00 eV above the valence-band top and 0.86 eV below the conduction-band bottom. (0/−3) lies 2.47 eV above the valence-band top and 0.39 eV below the conduction-band bottom. It takes more than one electron at once (negative U), and there the charge −1 lies 0.24 eV higher and −2 lies 0.37 eV higher.", "Counting from the valence-band top, the study from r²SCAN's energies, in the same gap, has (+1/0) at 2.07 eV; (0/−3) at 2.45 eV. That study's energy at a charge of 0 isn't plain r²SCAN's, whose self-interaction tends to spread a carrier. The trapped electron's energy is taken from its orbital, as calculated in the same structure without that carrier.", "At a charge of +1, it has 8 S at 2.59 to 3.23 Å and 1 Cu at 2.99 Å, where Y had 8 S at 2.74 to 3.31 Å and 1 Cu at 3.11 Å. At a charge of 0, with one unpaired electron and 83% of the atoms' spin on one Zr, it has 8 S at 2.68 to 3.29 Å and 1 Cu at 3.11 Å, where Y had 8 S at 2.74 to 3.31 Å and 1 Cu at 3.11 Å. At a charge of −3, it has 6 S at 2.46 to 2.70 Å and 1 Cu at 3.19 Å, where Y had 8 S at 2.74 to 3.31 Å and 1 Cu at 3.11 Å (of which 2 S are now 3.29 to 3.52 Å away), and one S atom has moved 1.1 Å off its site.", "With self-interaction taken out, the study in r²SCAN traps an electron 0.79 eV from the conduction-band bottom, at a charge of 0. Methods can differ by half an eV or more on such a carrier, even on one structure.", "HSE06 often makes so wide a gap too narrow, by a few tenths of an eV or, in the widest, by over 2 eV, so levels may lie further from one edge or both than is given, and one just inside the true gap may be missed."], "on_the_method": {"known_error": "Twenty donors' levels were 0.13 eV from measured ones on average, but the eight deeper than 0.1 eV were 0.3 off and the worst 1.2."}}, "run_times": {"this_property": ["Our DFT code, r²SCAN single point (24 atoms, 36 k-points): 18 s on 4 vCPUs (AMD EPYC).", "Our DFT code, HSE06 single point with band energies (24 atoms, 36 k-points, bands at 3 k-points): 3.8 min on 16 vCPUs (AMD EPYC).", "Our DFT code, r²SCAN single point with band energies (24 atoms, 45 k-points, bands at 4 k-points): 28 s on 4 vCPUs (AMD EPYC).", "Our DFT code, r²SCAN DFPT Γ-point phonons, permittivity and Born charges with their ground state (24 atoms, 45 k-points, further k-points of its own for the field's response): 2.0 min on 16 vCPUs (AMD EPYC).", "pydefect, finite-size charge corrections, 31 runs: 2 to 4 s each on 4 vCPUs, summing to 69 s.", "Its runs, timed or not, include those on the perfect crystal, and the semilocal search for the defect's structures."]}}